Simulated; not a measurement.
{"formula": "YOF", "space_group": "R-3m", "property": "point defect", "of": {"defect": "interstitial Y"}, "method": {"name": "HSE06 supercell at one k-point, with the atoms relaxed from where r²SCAN left them after a search in PBEsol, and corrected for its size, with r²SCAN's changes of energy in a larger supercell of 132 atoms", "program": "VASP 6.6.1, with our DFT code for the band gap and the permittivities, and pydefect 0.10.1 for the correction", "known_error": "This sort of defect wasn't checked systematically, but donors' levels deeper than 0.1 eV were 0.3 eV from measured ones on average, and anion vacancies' 0.5 eV; those tests had no larger supercell and no relaxation in the hybrid."}, "notes": ["Charges from +3 to −1 were calculated, in a supercell of 66 atoms whose images lie 10.0 Å apart. There, at one mean-value k-point, away from Γ, VASP relaxed nine defect structures with PBEsol, and then, with r²SCAN, the best at each charge that the defect held. A relaxation stops, often at its first step in the second functional, once it is predicted to gain under 4 meV more in the first or 8 meV in the second, and that gain is counted. One that runs out of steps may have up to 50 meV left. The size correction (after Kumagai and Oba) uses a static permittivity of 11.7 to 12.5 by axis.", "Each charge's spin was chosen in PBEsol, at a k-point that splits degenerate levels, so a higher one may be the true one. Only its likeliest places were calculated, so a lower one may have been missed. Only the nearest neighbours are listed, so longer bonds may be left out.", "The remaining notes are on the crystal's structure and ground state.", "The gap in r²SCAN is typically 20 to 30% too narrow, by our tests."], "caution": "Some of these results are doubtful; see the notes after them.", "values": {"host_band_gap_eV": 6.64, "stable_charges": null, "transition_levels": [{"charges": "+3/+2", "above_valence_band_eV": 4.3, "below_conduction_band_eV": 2.34}, {"charges": "+2/0", "above_valence_band_eV": null, "below_conduction_band_eV": null}, {"charges": "0/-1", "above_valence_band_eV": 6.06, "below_conduction_band_eV": 0.58}], "capture_of_a_carrier": {"charge_before": 2, "captures": "hole", "zero_phonon_line_eV": 4.3, "relaxation_energy_eV": 0.92, "mean_phonon_energy_meV": 61, "huang_rhys_factor": 15.1, "classical_barrier_to_nonradiative_capture_eV": 3.09, "emission_peak_if_radiative_eV": 3.38, "emission_width_at_300_K_eV": 0.61}}, "structure": {"cell": {"a": 3.797, "c": 18.905}, "sites": [["Y", "6c", 0, 0, 0.2415], ["O", "6c", 0, 0, 0.1213], ["F", "6c", 0, 0, 0.3696]], "relaxed_in": "r²SCAN", "starting_structure": "a measured one from the Crystallography Open Database"}, "ground_state": {"method": "r²SCAN", "program": "our DFT code", "energy_above_hull_meV_per_atom": 0, "magnetic_order": "none"}, "notes_on_the_results": {"notes": ["VASP then relaxed the perfect cell and five of the defect's structures in HSE06, on the same lattice. The perfect cell's atoms moved by up to 0.01 Å, which gained 0.02 eV, and the defect's structures were given the same moves beforehand. The valence-band top is the perfect cell's highest level, moved by r²SCAN's step from its k-point to the true top, and the gap of 6.6 eV is HSE06's by our DFT code.", "At a charge of +1 it was run only without spin, between two states that have spin. So a lower state there may have been missed, and the level that skips it isn't settled.", "With r²SCAN, VASP also relaxed the states that are stable or nearly so in a larger supercell, of 132 atoms whose images lie 12.8 Å apart, and corrected them likewise. That changed their energies by −0.16 eV at +3, −0.17 eV at +2, −0.06 eV at +1, +0.06 eV at 0 and +0.12 eV at −1. HSE06 wasn't run in that cell, and its energies at those charges are given the same changes. A still larger cell might move a level by up to as much again, either way.", "As the Fermi level rises through the gap, the defect's charge seems to go from +3 to +2, then 0, then −1. (+3/+2) lies 4.30 eV above the valence-band top and 2.34 eV below the conduction-band bottom. (+2/0) isn't settled, and came out 5.28 eV above the valence-band top and 1.36 eV below the conduction-band bottom. It takes more than one electron at once, but there the charge +1 lies 0.10 eV higher, so near that a negative U isn't shown. (0/−1) lies 6.06 eV above the valence-band top and 0.58 eV below the conduction-band bottom.", "Counting from the valence-band top, the study from r²SCAN's energies, in the same gap, has (+3/+2) at 4.20 eV; (+2/0) at 5.15 eV; (0/−1) at 5.96 eV.", "At a charge of +3, it has 2 O at 2.19 Å and 6 F at 2.23 Å. At a charge of +2, with one unpaired electron and 55% of the atoms' spin on one Y, it has 2 O at 2.26 Å and 6 F at 2.27 Å. At a charge of 0, with one unpaired electron and 49% of the atoms' spin on one Y, it has 2 O at 2.31 Å and 6 F at 2.31 Å. At a charge of −1, it has 2 O at 2.30 Å and 6 F at 2.33 Å.", "The defect's own relaxation in HSE06 gained 0.01 eV at +3, 0.01 eV at +2, 0.03 eV at +1, 0.05 eV at 0 and 0.09 eV at −1.", "At a charge of +2 the defect can capture a hole from the valence-band top, which frees 4.30 eV. The atoms then move, by 1.6 amu^½ Å in mass-weighted distance, and give 0.92 eV to phonons, so the emission peaks at 3.38 eV. Of that relaxation, 0.49 eV is the correction for the cell's size, mostly for the ions' polarisation beyond it. The motion and its forces are only those within the cell. By the forces that set off that motion, the phonons' mean energy is 61 meV, and so the Huang–Rhys factor is 15. That makes the band 0.56 eV wide at half its height in the cold, and 0.61 eV at 300 K. The two states' parabolas cross 3.1 eV up, which is the classical barrier to capture without light. Any error in HSE06's gap passes into these energies. Stiff modes rule the phonons' mean energy, so the Huang–Rhys factor is a lower bound. In our one test, HSE06 put the emission of C in GaN 0.6 eV too low.", "In the study in r²SCAN, the last electron at a charge of −1 is bound hardly more deeply, if at all, than one that traps itself in the perfect crystal, which gains perhaps 0.66 eV with its self-interaction avoided. So it may belong or pass to the host, and that charge may not be stable. HSE06 often makes so wide a gap too narrow, by a few tenths of an eV or, in the widest, by over 2 eV, so levels may lie further from one edge or both than is given, and one just inside the true gap may be missed."]}, "run_times": {"this_property": ["Our DFT code, r²SCAN single point (6 atoms, 108 k-points): 3 s on 4 vCPUs (AMD EPYC).", "Our DFT code, HSE06 single point with band energies (6 atoms, 64 k-points, bands at 4 k-points): 24 s on 16 vCPUs (Intel Xeon).", "Our DFT code, r²SCAN single point with band energies (6 atoms, 256 k-points, bands at 4 k-points): 3 s on 4 vCPUs (AMD EPYC).", "Our DFT code, r²SCAN DFPT Γ-point phonons, permittivity and Born charges with their ground state (6 atoms, 108 k-points, 108-point k-mesh for the density and further k-points of its own for the field's response): 9 s on 4 vCPUs (AMD EPYC).", "pydefect, finite-size charge corrections, 22 runs: 2 to 3 s each on 4 vCPUs, summing to 46 s.", "Its runs, timed or not, include those on the perfect crystal, and the semilocal search for the defect's structures."]}}